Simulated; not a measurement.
{"subject": "A step of wet etching: the B–F bond of [B(OH)₂F–F]⁻, attacked in water by OH⁻, with 3 further water molecules", "context": "The molecule can be a dissolved product of etching. The etchant is met in TMAH, KOH and ammonia baths. Clusters and etchants are crossed systematically, so this needn't be a workable etch, and one step's rate isn't a film's etch rate.", "cluster_smiles": "O[B-:1](O)(F)[F:2]", "etchant_smiles": "[OH-:3]", "numbered_atoms": "1 is the centre, 2 leaves it, and 3 or an atom like it attacks. Protons on N, O, S and halogens are free to move, so the names are of the starting forms.", "total_charge": -2, "method": {"search": "A learned potential (OrbMol-v2), with a correction for the solvent that we fitted to DFT, searched at random for the complexes, intermediates and saddles, with protons passing directly or by way of the other molecules. It kept only paths on which the named etchant breaks the named bond, though a water may bind the centre too, and which leave the cluster's other bonds whole. So an attack by another of the molecules, on another bond or on a capping group may be faster. Most of that search ran on a quicker network that we taught to copy the potential, which then refined the lowest. All structures are closed shells, so no path by way of radicals, or of the solid's own electrons and holes, was searched.", "structures_and_vibrations": "B3LYP-D4 in PySCF, in a C-PCM continuum of water with SMD's radii (but at least 2 Å for metals), then converged the lowest candidates, followed each saddle downhill to both its ends by relaxations in short steps, and gave the vibrations, by differences of its forces. Its basis is def2-SVP on H to F, and def2-TZVP on heavier atoms without the main groups' f functions, with diffuse functions on N, chalcogens and halogens. Every structure, vibration and energy here is from DFT or beyond. ", "energies": "Final energies are single points by PySCF, in the def2-TZVPD basis with density fitting, in SMD's continuum of water at 25 °C, with SMD18's radii for Br and I and at least 2 Å for each metal. Elements past Kr have def2's scalar-relativistic core potentials, and there is no other relativity, no spin–orbit coupling and no counterpoise correction. The second continuum is C-PCM, with 1.2 times the van der Waals radii (1.32 Å for H, and at least 2.4 Å for metals) and no surface tensions. The values in a vacuum are on the same structures. There most ions with two or more negative charges don't bind their last electrons, which only the basis holds in. CCSD(T) is a composite estimate of its basis limit in a vacuum, with ωB97M-V's solvation energy added: Hartree–Fock in quadruple zeta, MP2's correlation extrapolated from triple and quadruple zeta (both by PySCF), and Psi4's DLPNO-CCSD(T) less its local MP2 in triple zeta, with its normal cut-offs, but for a tight one on pairs and looser ones on triples. The bases are jun-cc-pV(n+d)Z for H, B to F and Al to Cl, cc-pwCVnZ for the d block, and aug-cc-pwCVnZ less its highest diffuse shell for the heavier p block, with core potentials from Cu on. The d block's outer cores and the heavier p block's d shells are correlated, and other cores are frozen. On 14 small reactions of ours, the local approximation was 0.014 eV (0.6% of their mean size) from canonical CCSD(T) on average, and at most 0.04 eV (3%), and bound every complex a little too weakly.", "charges_and_bond_orders": "Charges, Wiberg's bond orders (both in intrinsic atomic orbitals) and frontier levels are ωB97M-V's in SMD. Atoms are numbered by their lines in that point's own structure, and angles are in degrees.", "free_energies": "A free energy adds to each method's energy the zero-point and thermal terms of a rigid rotor and harmonic oscillator, with Grimme's free-rotor entropy for soft modes, at 1 mol/L. Each state is the lowest arrangement that was found for it, with no symmetry number or entropy of conformers, so values are for one bond. Changes of conformer and of hydrogen bonds, the moves of protons away from an intermediate's centre or within the reactants' and products' complexes, and a metal's uptake of water are all taken to be fast.", "barriers_and_rates": "The barrier is the largest rise in free energy along the path, from the separate reactants, their complex, or any intermediate that is reached before that rise's top. B3LYP-D4, with estimated thermal terms, judges which minima off the path are so reached. But where such a minimum seemed deep enough to raise the barrier, and its way in lay within about 30 kJ/mol of that top, ωB97M-V at 25 °C settles it for all methods. Every method's barrier is along the path that is lowest by ωB97M-V, which needn't be its own lowest. Rates are Eyring's, with no tunnelling or recrossing. The continuum is that of pure water at 25 °C at every temperature, which is a rough stand-in for a hot or concentrated bath, and its own entropy is counted in the energy. Bringing molecules together costs a gas's entropy here, so a barrier from the separate reactants probably grows too fast with temperature, by roughly 15 kJ/mol in 100 K, and these rates give no reliable activation energy."}, "known_errors": "These calculations missed their check against measurements, in every method. On 31 measured rates of molecules in water, ωB97M-V's barriers are 13 kJ/mol (17%) off on average, which is over a hundredfold in rate. It orders 49 of 53 clearly different pairs of molecules' rates rightly, but its differences are about as far off as the measured ones are large. Against 19 etch rates of Si, Ge and their compounds, each taken as one site's barrier, it's 27 kJ/mol (30%) off, and orders only 16 of 21 clear pairs rightly, so it doesn't predict selectivities. Its 22 activation energies are 30 kJ/mol (51%) too low on average. No molecule tested an oxidation, fluoride's attack on Si, or any bond of Si or Ge but Si–O, and nothing tested HfO₂, ZrO₂, a low-k film or any III–V compound but AlN. For four reactions of fluoroborates, ωB97M-V's barriers are 16 kJ/mol (17%) off on average. Water's own path also runs in such a bath, so a barrier above water's doesn't mean that this etchant slows the step. In our own tests, three new searches in place of the one, with an earlier and less thorough way of following them up, moved 102 barriers by 4 kJ/mol (6%) on average, 13 of them by over 10, and by at most 26. Converging and vibrating the structures again in a triple-zeta basis on every atom moved 21 smaller cases' barriers by 1.2 kJ/mol (1.4%) on average, and by at most 4. The forces leave out the grid's response. Adding it, on a finer grid, moved 34 structures' free energies by 0.3 kJ/mol on average (0.4% of a typical barrier), and by at most 3.", "separate_reactants": {"about": "The zero of every level is the cluster alone at 1 mol/L, and the etchant together with its waters at 1 mol/L, each in the continuum.", "cluster": {"centre": "B2", "centre's_charge": 1.02, "centre's_neighbours": [{"atoms": "B2–F5", "group": "F, which leaves", "length_ang": 1.452, "bond_order": 0.67, "charge": -0.56, "hydrogen_bonds_accepted": 0}, {"atoms": "B2–O1", "group": "OH", "length_ang": 1.444, "bond_order": 0.82, "charge": -0.84, "hydrogen_bonds_accepted": 0, "angle_from_the_leaving_atom": 111}, {"atoms": "B2–O3", "group": "OH", "length_ang": 1.444, "bond_order": 0.82, "charge": -0.84, "hydrogen_bonds_accepted": 0, "angle_from_the_leaving_atom": 111}, {"atoms": "B2–F4", "group": "F", "length_ang": 1.452, "bond_order": 0.67, "charge": -0.56, "hydrogen_bonds_accepted": 0, "angle_from_the_leaving_atom": 104}], "highest_filled_eV": -10.565, "lowest_empty_eV": 0.765}, "etchant_with_its_waters": {"molecules": "OH⁻ + 3 H₂O", "highest_filled_eV": -9.85}}, "mechanism": "dissociative: the bond breaks before the new group binds", "lowest_path_found": [{"point": "the reactants' complex", "molecules": "BH₂O₂F₂⁻ + OH⁻ + 3 H₂O", "free_energy_at_25_C_kJ_per_mol": {"ωB97M-V": 30.9, "PBE0-D3(BJ)": 30.7, "r²SCAN-D4": 25.4, "LC-ωPBE-D3(BJ)": 37.9, "CCSD(T)": 32.8, "ωB97M-V in C-PCM": 28.1}, "energy_without_thermal_terms_by_ωB97M-V_kJ_per_mol": -33.4, "centre": "B2", "centre's_charge": 1.0, "centre's_neighbours": [{"atoms": "B2–F5", "group": "F, which leaves", "length_ang": 1.469, "bond_order": 0.64, "charge": -0.54, "hydrogen_bonds_accepted": 1}, {"atoms": "B2–O1", "group": "OH", "length_ang": 1.428, "bond_order": 0.86, "charge": -0.85, "hydrogen_bonds_accepted": 0, "angle_from_the_leaving_atom": 111}, {"atoms": "B2–O3", "group": "OH", "length_ang": 1.457, "bond_order": 0.79, "charge": -0.81, "hydrogen_bonds_accepted": 1, "angle_from_the_leaving_atom": 109}, {"atoms": "B2–F4", "group": "F", "length_ang": 1.44, "bond_order": 0.68, "charge": -0.55, "hydrogen_bonds_accepted": 0, "angle_from_the_leaving_atom": 105}]}, {"point": "saddle 1", "what": "Between the two ends of its descents, B2–F5 breaks.", "unstable_mode_per_cm": "256i", "that_mode_mostly_changes": ["B2–F5"], "free_energy_at_25_C_kJ_per_mol": {"ωB97M-V": 63.9, "PBE0-D3(BJ)": 66.2, "r²SCAN-D4": 55.9, "LC-ωPBE-D3(BJ)": 73.6, "CCSD(T)": 70.9, "ωB97M-V in C-PCM": 68.1}, "energy_without_thermal_terms_by_ωB97M-V_kJ_per_mol": 1.1, "centre": "B2", "centre's_charge": 0.92, "centre's_neighbours": [{"atoms": "B2–F5", "group": "F, which leaves", "length_ang": 1.97, "bond_order": 0.27, "charge": -0.64, "hydrogen_bonds_accepted": 2}, {"atoms": "B2–O1", "group": "OH", "length_ang": 1.419, "bond_order": 0.88, "charge": -0.8, "hydrogen_bonds_accepted": 0, "angle_from_the_leaving_atom": 99}, {"atoms": "B2–O3", "group": "O", "length_ang": 1.341, "bond_order": 1.16, "charge": -0.92, "hydrogen_bonds_accepted": 2, "angle_from_the_leaving_atom": 104}, {"atoms": "B2–F4", "group": "F", "length_ang": 1.411, "bond_order": 0.72, "charge": -0.51, "hydrogen_bonds_accepted": 0, "angle_from_the_leaving_atom": 94}]}, {"point": "intermediate 1", "what": "an intermediate with the bond broken and nothing in its place", "molecules": "BHO₂F⁻ + F⁻ + 4 H₂O", "free_energy_at_25_C_kJ_per_mol": {"ωB97M-V": 34.7, "PBE0-D3(BJ)": 32.3, "r²SCAN-D4": 25.9, "LC-ωPBE-D3(BJ)": 43.4, "CCSD(T)": 37.7, "ωB97M-V in C-PCM": 33.9}, "energy_without_thermal_terms_by_ωB97M-V_kJ_per_mol": -38.0, "centre": "B2", "centre's_charge": 0.94, "centre's_neighbours": [{"atoms": "B2–F5", "group": "F, which leaves", "length_ang": 4.297, "bond_order": 0, "charge": -0.73, "hydrogen_bonds_accepted": 3}, {"atoms": "B2–O1", "group": "OH", "length_ang": 1.387, "bond_order": 0.95, "charge": -0.79, "hydrogen_bonds_accepted": 1, "angle_from_the_leaving_atom": 61}, {"atoms": "B2–O3", "group": "O", "length_ang": 1.313, "bond_order": 1.3, "charge": -0.93, "hydrogen_bonds_accepted": 2, "angle_from_the_leaving_atom": 80}, {"atoms": "B2–F4", "group": "F", "length_ang": 1.398, "bond_order": 0.75, "charge": -0.5, "hydrogen_bonds_accepted": 0, "angle_from_the_leaving_atom": 137}]}, {"point": "saddle 2", "what": "Between the two ends of its descents, B2–O7 forms and H11 moves from O9 to O3.", "unstable_mode_per_cm": "247i", "that_mode_mostly_changes": ["B2–O7"], "free_energy_at_25_C_kJ_per_mol": {"ωB97M-V": 77.0, "PBE0-D3(BJ)": 75.1, "r²SCAN-D4": 64.3, "LC-ωPBE-D3(BJ)": 86.3, "CCSD(T)": 84.5, "ωB97M-V in C-PCM": 72.8}, "energy_without_thermal_terms_by_ωB97M-V_kJ_per_mol": 4.2, "centre": "B2", "centre's_charge": 0.97, "centre's_neighbours": [{"atoms": "B2–F5", "group": "F, which leaves", "length_ang": 3.719, "bond_order": 0, "charge": -0.72, "hydrogen_bonds_accepted": 3}, {"atoms": "B2–O1", "group": "OH", "length_ang": 1.39, "bond_order": 0.94, "charge": -0.82, "hydrogen_bonds_accepted": 0, "angle_from_the_leaving_atom": 74}, {"atoms": "B2–O3", "group": "OH", "length_ang": 1.375, "bond_order": 0.99, "charge": -0.84, "hydrogen_bonds_accepted": 0, "angle_from_the_leaving_atom": 93}, {"atoms": "B2–F4", "group": "F", "length_ang": 1.395, "bond_order": 0.75, "charge": -0.5, "hydrogen_bonds_accepted": 0, "angle_from_the_leaving_atom": 134}, {"atoms": "B2–O7", "group": "OH₂", "length_ang": 1.98, "bond_order": 0.29, "charge": -0.72, "hydrogen_bonds_accepted": 0, "angle_from_the_leaving_atom": 39}], "other_changing_bonds": [{"atoms": "O3–H11", "length_ang": 1.025, "bond_order": 0.64}, {"atoms": "O9–H11", "length_ang": 1.548, "bond_order": 0.2}]}, {"point": "the products' complex", "molecules": "BH₃O₃F⁻ + F⁻ + 3 H₂O", "free_energy_at_25_C_kJ_per_mol": {"ωB97M-V": -0.7, "PBE0-D3(BJ)": 1.5, "r²SCAN-D4": -1.9, "LC-ωPBE-D3(BJ)": 3.4, "CCSD(T)": 2.0, "ωB97M-V in C-PCM": -3.9}, "energy_without_thermal_terms_by_ωB97M-V_kJ_per_mol": -73.5, "centre": "B2", "centre's_charge": 0.95, "centre's_neighbours": [{"atoms": "B2–F5", "group": "F, which leaves", "length_ang": 4.518, "bond_order": 0, "charge": -0.73, "hydrogen_bonds_accepted": 3}, {"atoms": "B2–O1", "group": "OH", "length_ang": 1.461, "bond_order": 0.78, "charge": -0.8, "hydrogen_bonds_accepted": 1}, {"atoms": "B2–O3", "group": "OH", "length_ang": 1.461, "bond_order": 0.78, "charge": -0.8, "hydrogen_bonds_accepted": 1}, {"atoms": "B2–F4", "group": "F", "length_ang": 1.468, "bond_order": 0.66, "charge": -0.56, "hydrogen_bonds_accepted": 0}, {"atoms": "B2–O6", "group": "OH", "length_ang": 1.461, "bond_order": 0.78, "charge": -0.8, "hydrogen_bonds_accepted": 1}]}], "barrier": {"at_25_C_kJ_per_mol": {"ωB97M-V": 77.0, "PBE0-D3(BJ)": 75.1, "r²SCAN-D4": 64.3, "LC-ωPBE-D3(BJ)": 86.3, "CCSD(T)": 84.5, "ωB97M-V in C-PCM": 72.8}, "range_over_the_methods_kJ_per_mol": 22.0, "that_range_as_percent_of_ωB97M-V's_barrier": 29, "by_ωB97M-V_it_runs": "from the separate reactants to saddle 2", "its_parts_by_ωB97M-V_kJ_per_mol": {"energy_in_a_vacuum": 238.2, "the_continuum": -234.0, "zero_point_energy": 15.1, "thermal_enthalpy": -6.1, "minus_T_times_entropy": 63.8}, "the_same_rise_by_the_structures'_B3LYP-D4_kJ_per_mol": 68.5}, "rates": [{"celsius": 25, "barrier_by_ωB97M-V_kJ_per_mol": 77.0, "log10_of_the_rate_per_second_with_1_mol_per_L_of_etchant": {"ωB97M-V": -0.7, "PBE0-D3(BJ)": -0.4, "r²SCAN-D4": 1.5, "LC-ωPBE-D3(BJ)": -2.3, "CCSD(T)": -2.0, "ωB97M-V in C-PCM": 0.0}, "log10_of_the_dilute_rate_constant_from_the_separate_reactants_by_ωB97M-V_L_per_mol_s": -0.7}, {"celsius": 80, "barrier_by_ωB97M-V_kJ_per_mol": 88.4, "log10_of_the_rate_per_second_with_1_mol_per_L_of_etchant": {"ωB97M-V": -0.2, "PBE0-D3(BJ)": 0.1, "r²SCAN-D4": 1.7, "LC-ωPBE-D3(BJ)": -1.6, "CCSD(T)": -1.3, "ωB97M-V in C-PCM": 0.4}}], "net_reaction": {"about": "That bond's reaction with the neutral reagent, between separate molecules in the continuum with no explicit water, each at 1 mol/L but for water, which is pure. Against eight measured equilibria, ωB97M-V's net reactions are 28 kJ/mol (109%) too favourable for the four in which HF replaces a borate's OH, and 6 (47%) off on average for the rest. Against the NBS tables (Wagman et al., J. Phys. Chem. Ref. Data 11, Suppl. 2, 1982), ωB97M-V in SMD hydrates a lone HF 14 kJ/mol (43%) too weakly, and a water 4 kJ/mol (16%) too strongly, which by itself makes the side with HF too high.", "smiles": "O + O[B-](O)(F)F >> F + O[B-](O)(O)F", "free_energy_at_25_C_kJ_per_mol": {"ωB97M-V": 54.4, "PBE0-D3(BJ)": 53.8, "r²SCAN-D4": 56.4, "LC-ωPBE-D3(BJ)": 54.5, "CCSD(T)": 53.7, "ωB97M-V in C-PCM": 57.0}, "energy_without_thermal_terms_by_ωB97M-V_kJ_per_mol": 61.6}, "other_saddles_or_held_points": {"about": "These are the structures' own B3LYP-D4 energies, with no thermal terms, above the reactants' complex. None is on the paths above.", "list": [{"between": ["intermediate 1", "an intermediate with the bond broken and nothing in its place"], "is_a_saddle": true, "energy_kJ_per_mol": 22.1, "changing_bonds_ang": ["O–H 1.08", "O–H 1.19", "O–H 1.41", "O–H 1.25"]}, {"between": ["the reactants' complex", "an intermediate with the bond broken and nothing in its place"], "is_a_saddle": true, "energy_kJ_per_mol": 39.5, "changing_bonds_ang": ["B–F 2.29"]}, {"between": ["the products' complex", "an intermediate with the bond broken and nothing in its place"], "is_a_saddle": true, "energy_kJ_per_mol": 40.7, "changing_bonds_ang": ["B–O 2.12", "O–H 1.10", "O–H 1.37"]}]}, "starts_in_the_search": 9489, "doubts": ["With a charge of -2, the continuum's errors are likely to be much larger than usual."], "series": ["B⁻–F, with OH or F on the centre, in which what changes is the number of F groups on the centre", "[B(OH)₂F–F]⁻ with each etchant"], "structures_ang": {"the separate cluster": ["O 0.161 1.360 0.283", "B -0.046 -0.027 -0.059", "O 0.743 -0.833 0.843", "F 0.315 -0.284 -1.442", "F -1.452 -0.382 0.018", "H -0.343 1.941 -0.304", "H 0.623 -1.775 0.660"], "the reactants' complex": ["O 0.903 1.223 1.699", "B 0.836 1.932 0.462", "O -0.521 2.013 -0.061", "F 1.376 3.253 0.656", "F 1.699 1.314 -0.554", "O -0.882 -2.036 -0.522", "O 0.528 -1.531 1.561", "O 0.710 -0.769 -2.198", "O -2.459 0.002 0.110", "H 0.726 0.260 1.600", "H -0.544 2.428 -0.935", "H -0.023 -1.796 0.734", "H 1.409 -1.903 1.407", "H -1.790 0.721 0.066", "H 1.035 -0.043 -1.634", "H 0.100 -1.299 -1.595", "H -1.938 -0.819 -0.136", "H -1.165 -2.951 -0.661"], "saddle 1": ["O -2.117 0.980 -1.100", "B -1.512 0.139 -0.130", "O -0.635 -0.829 -0.433", "F -2.400 -0.050 0.951", "F -0.427 1.496 0.799", "O 0.891 0.238 2.682", "O 0.443 -2.245 1.428", "O 1.320 2.162 -1.047", "O 1.005 -0.318 -2.366", "H -1.583 1.002 -1.906", "H 0.398 0.753 1.989", "H 0.797 -0.689 2.370", "H -0.259 -2.765 1.845", "H -0.025 -1.703 0.693", "H 0.666 1.950 -0.329", "H 1.320 1.345 -1.591", "H 0.358 -0.553 -1.608", "H 1.761 -0.913 -2.249"], "intermediate 1": ["O 1.342 0.191 -1.321", "B 0.251 -0.384 -1.956", "O -1.025 -0.266 -1.666", "F 0.669 -1.184 -3.023", "F 0.448 -0.498 2.335", "O -1.849 1.890 -0.404", "O -1.508 -1.446 0.823", "O 2.289 -1.598 0.824", "O 0.617 1.643 0.871", "H 1.079 0.763 -0.553", "H -1.561 1.057 -0.898", "H -2.597 1.611 0.144", "H -0.789 -1.096 1.408", "H -1.335 -1.036 -0.056", "H 1.609 -1.211 1.439", "H 2.127 -1.120 -0.010", "H -0.298 1.827 0.560", "H 0.531 0.859 1.485"], "saddle 2": ["O -1.183 1.607 -0.991", "B 0.104 1.906 -0.561", "O 1.227 1.174 -0.868", "F 0.337 3.279 -0.471", "F -1.185 -0.647 1.815", "O 1.047 -2.055 1.336", "O -0.107 1.595 1.383", "O -1.611 -1.080 -0.774", "O 0.950 -1.355 -1.242", "H -1.373 0.635 -1.009", "H 1.099 0.176 -1.062", "H 0.229 -1.569 1.598", "H 1.102 -1.877 0.354", "H 0.771 1.544 1.789", "H -1.548 -0.987 0.210", "H -0.539 0.692 1.568", "H 1.336 -1.760 -2.031", "H -0.657 -1.277 -1.044"], "the products' complex": ["O 0.258 -0.163 -1.870", "B -0.691 -1.057 -1.212", "O -1.776 -0.287 -0.609", "F -1.259 -1.964 -2.217", "F 1.087 1.667 1.923", "O -0.014 -1.859 -0.196", "O 1.085 2.200 -0.651", "O 1.907 -0.793 1.503", "O -1.443 0.954 1.861", "H 0.990 -0.656 -2.267", "H -2.204 0.288 -1.259", "H -0.634 -2.442 0.264", "H 0.797 1.353 -1.061", "H -0.491 1.235 1.901", "H 1.615 0.139 1.683", "H 1.216 -1.157 0.903", "H -1.540 0.525 0.980", "H 1.097 2.017 0.325"]}, "run_times": ["search by a learned potential (OrbMol-v2) plus a model of solvation, 2 runs (11 to 18 atoms): 298 to 1,378 s each on 16 vCPUs (AMD EPYC).", "convergence of saddles, with the descents to their ends, by B3LYP-D4 in C-PCM water, in PySCF, 5 runs (18 atoms): 302 to 459 s each on 4 vCPUs (AMD EPYC, Intel Xeon).", "relaxation of the lowest candidates by B3LYP-D4 in C-PCM water, in PySCF, 8 runs (2 to 18 atoms): 12 to 277 s each on 4 vCPUs (AMD EPYC, Intel Xeon).", "vibrations by B3LYP-D4 in C-PCM water, in PySCF, 5 runs (18 atoms): 177 to 377 s each on 16 vCPUs (AMD EPYC, Intel Xeon).", "def2-TZVPD single points in PySCF, in four functionals in SMD water, and in ωB97M-V also in C-PCM and a vacuum, 12 runs (2 to 18 atoms): 11 to 433 s each on 4 vCPUs (AMD EPYC, Intel Xeon).", "search by a learned potential (OrbMol-v2) plus a model of solvation, 4 runs (2 to 8 atoms): 10 to 44 s each on 4 vCPUs (AMD EPYC).", "vibrations by B3LYP-D4 in C-PCM water, in PySCF, 5 runs (2 to 11 atoms): 7 to 101 s each on 4 vCPUs (AMD EPYC)."]}